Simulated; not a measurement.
{"formula": "C5H5CuN3O6", "space_group": "C2/c", "property": "effective masses", "method": {"name": "r²SCAN+rVV10 without spin–orbit coupling or phonons, as the bare bands' conductivity masses, averaged over each edge's carriers at 300 K", "program": "The DFT code and BoltzTraP2 26.3.1"}, "notes": ["A carrier's mass is the harmonic mean over directions.", "The distance to the next band is the least at one k-point, among the states within 0.1 eV of the edge.", "The moments are held in their order, which a real crystal may have lost at 300 K. Another order, even of nearly the same energy, can halve or double a heavy mass.", "Values are capped at 50 mₑ. A heavier mass is only rough, and the interpolation's noise can make it far too light.", "Coordinates of k are in the reciprocal axes of the conventional cell.", "The remaining notes are on the crystal's structure and ground state.", "Without a U, the gap in r²SCAN+rVV10 of a compound with moments on an open d shell can be several times too narrow.", "r²SCAN+rVV10 can choose the wrong magnetic order, or give one to a crystal that really has none."], "caution": "Some of these results are doubtful; see the notes after them.", "values": {"electron_mass_mₑ": "over 50", "electron_masses_by_direction_mₑ": {"along b": "over 50", "at 16° from c": "over 50", "at 16° from the normal to the bc plane": "over 50"}, "electron_density_of_states_mass_mₑ": 28, "effective_density_of_conduction_states_at_300_K_per_cm3": 3.6e+21, "conduction_bottom_at": "Γ", "distance_to_the_next_conduction_band_of_its_spin_eV": 0.0, "hole_mass_mₑ": "over 50", "hole_masses_by_direction_mₑ": {"at 3° from c": 33, "at 3° from the normal to the bc plane": "over 50", "along b": "over 50"}, "hole_density_of_states_mass_mₑ": 19, "effective_density_of_valence_states_at_300_K_per_cm3": 2.1e+21, "valence_top_at": "zone-boundary point k = (1, 0, 0)", "distance_to_the_next_valence_band_of_its_spin_eV": 0.0}, "structure": {"cell": {"a": 20.309, "b": 6.21, "c": 13.231, "beta": 100.37}, "sites": [["Cu", "8f", 0.1367, 0.0649, 0.1525], ["C", "8f", 0.1062, 0.1977, 0.933], ["C", "8f", 0.1074, 0.1623, 0.8298], ["C", "8f", 0.1513, 0.138, 0.4713], ["C", "8f", 0.1517, 0.1756, 0.3683], ["C", "8f", 0.1794, 0.291, 0.5559], ["O", "8f", 0.0068, 0.1129, 0.1262], ["O", "8f", 0.013, 0.4559, 0.3649], ["O", "8f", 0.0892, 0.3427, 0.15], ["O", "8f", 0.1746, 0.2255, 0.6462], ["O", "8f", 0.2058, 0.4605, 0.5353], ["O", "8f", 0.2355, 0.2137, 0.1734], ["N", "8f", 0.0253, 0.3027, 0.1367], ["N", "8f", 0.1288, 0.0482, 0.0022], ["N", "8f", 0.1307, 0.0231, 0.2988], ["H", "8f", 0.0876, 0.3463, 0.9595], ["H", "8f", 0.0901, 0.2833, 0.772], ["H", "8f", 0.1703, 0.3257, 0.3424], ["H", "8f", 0.231, 0.3468, 0.1326], ["H", "8f", 0.2346, 0.2607, 0.7614]], "relaxed_in": "r²SCAN+rVV10", "starting_structure": "a measured one from the Crystallography Open Database"}, "ground_state": {"method": "r²SCAN+rVV10", "program": "dft", "energy_above_hull_meV_per_atom": 372, "magnetic_order": "antiferromagnetic", "kind_of_order_is_decided_in_this_method": false}, "notes_on_the_results": {"notes": ["The conduction band comes within 0.02 eV of its bottom at the zone-boundary point k = (1, 0, 0) too.", "Electrons, whose edge lies at Γ: 870 mₑ along b, 1200 at 16° from c and 2100 at 16° from the normal to the bc plane, with a harmonic mean of 1200. Their band comes within 0.02 eV of that edge at the zone-boundary point k = (1, 0, 0), where the gap counts as direct. Their density-of-states mass, with all bands and valleys, is 27.6 mₑ. At the edge's own wavevector, the next band of its spin lies 0.01 eV higher. Among the states within 0.1 eV of the edge, that vertical distance falls to zero.", "Holes, whose edge lies at the zone-boundary point k = (1, 0, 0): 33.4 mₑ at 3° from c, 130 at 3° from the normal to the bc plane and 330 along b, with a harmonic mean of 73. Their density-of-states mass, with all bands and valleys, is 19.0 mₑ. At the edge's own wavevector, the next band of its spin lies 0.01 eV lower. Among the states within 0.1 eV of the edge, that vertical distance falls to zero.", "HSE06 puts the conduction bottom near k = (1, 0.33, 0), so the electrons' masses may differ from these.", "HSE06 puts the valence top near k = (1, 0.33, 0), so the holes' masses may differ from these.", "The gap of these bands, 1.75 eV, is well under HSE06's, 3.74, but HSE06 can overstate the gaps of such compounds, so either may be the nearer.", "A check of the slopes at some points suggests that the interpolation makes the electrons about 12% too heavy.", "The remaining notes are on the crystal's structure and ground state.", "Its volume ends 6% smaller than in the measured structure from which it began. The calculation leaves out thermal and zero-point expansion.", "The magnetic order is undecided, since the lowest states are too close to rank with confidence."], "on_the_method": {"known_error": "We have no test on magnets or on bands as narrow as its electrons' and holes', whose masses depend strongly on the functional, and whose real carriers often hop as small polarons."}}, "run_times": {"this_property": ["r²SCAN+rVV10 single point with band energies, 7 runs (80 atoms, 60 k-points, spin-polarised): from 74 s (bands at 1 k-point) to 6.7 min (bands at 160 k-points) on 16 vCPUs (AMD EPYC), summing to 30 min.", "BoltzTraP2, band interpolation and Boltzmann transport (80 atoms, 22 bands, 25 irreducible k-points): 5 s on 4 vCPUs (AMD EPYC).", "Together these used 7.9 vCPU-hours."]}}